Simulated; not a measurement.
{"formula": "CaMoO4", "space_group": "C2/m", "property": "Seebeck coefficient against doping and temperature", "of": {"carriers": "electrons"}, "method": {"name": "Boltzmann equation at a constant relaxation time, on r²SCAN's bands with spin–orbit coupling", "program": "The DFT code and BoltzTraP2 26.3.1", "known_error": "In our only tests with gaps over 1 eV in r²SCAN, on three oxides and TiCoSb, whose gaps reach 2.2 eV, it fell short of all 14 measured coefficients, typically by a third."}, "notes": ["BoltzTraP2 interpolated the bands from 47 k-points that symmetry leaves distinct, and misses further points near the edges by about 2 meV.", "Each mass is that of one parabolic band with as many electrons and the same conductivity or Seebeck coefficient.", "The values without an axis are for grains of all orientations side by side. In so low a symmetry the axes are the conductivity's principal ones, which are found anew at each doping and temperature.", "While one sign of carrier conducts, the coefficient depends on how the relaxation time changes with energy, and not on its length. The second set of values has scattering in proportion to the density of states, which in doped crystals missed measurements by more, nearly always falling short, and sometimes had the wrong sign.", "The highest power factor is sought among the dopings of 10¹⁷ to 10²¹ per cm³ that give the coefficient the carriers' own sign, and leave the Fermi level within 0.5 eV of the gap.", "Doping only moves the Fermi level in the static crystal's bands, which is crude at 10²¹ per cm³. Phonon drag and polarons are left out, and whether the crystal can be so doped or so heated isn't calculated.", "The remaining notes are on the crystal's structure and ground state.", "In a wide-gap oxide of Ti, V, Nb, Ta, Mo or W, the gap in r²SCAN is typically 0 to 15% below the measured edge of absorption, by our tests."], "caution": "The crystal's structure or ground state is in some doubt; see the notes after the results.", "values": {"net_doping_per_cm3": [1e+18, 1e+19, 1e+20, 1e+21], "seebeck_coefficient_microvolt_per_K": {"300 K": [-602, -404, -213, -57], "600 K": [-689, -491, -294, -115], "900 K": [-745, -547, -349, -160]}, "seebeck_coefficient_with_scattering_by_density_of_states_microvolt_per_K": {"300 K": [-547, -350, -163, -1], "600 K": [-631, -433, -236, -49], "900 K": [-688, -489, -291, -97]}, "seebeck_coefficient_by_axis_microvolt_per_K": {"best conducting": {"300 K": [-601, -403, -211, -49], "600 K": [-681, -483, -286, -119], "900 K": [-747, -549, -351, -161]}, "second": {"300 K": [-603, -405, -214, -64], "600 K": [-693, -494, -298, -102], "900 K": [-734, -535, -338, -146]}, "third": {"300 K": [-603, -406, -214, -59], "600 K": [-696, -498, -302, -128], "900 K": [-760, -561, -364, -178]}}, "conductivity_over_relaxation_time_1e18_per_ohm_m_s": {"300 K": [0.011, 0.11, 1.1, 8.0], "600 K": [0.0078, 0.078, 0.76, 5.5], "900 K": [0.0047, 0.047, 0.46, 3.7]}, "conductivity_over_relaxation_time_by_axis_1e18_per_ohm_m_s": {"best conducting": {"300 K": [0.014, 0.14, 1.4, 9.4], "600 K": [0.0093, 0.092, 0.89, 6.4], "900 K": [0.0055, 0.054, 0.53, 4.3]}, "second": {"300 K": [0.013, 0.13, 1.2, 9.3], "600 K": [0.0089, 0.089, 0.86, 6.2], "900 K": [0.0054, 0.053, 0.52, 4.0]}, "third": {"300 K": [0.0075, 0.075, 0.74, 5.4], "600 K": [0.0053, 0.053, 0.52, 3.9], "900 K": [0.0034, 0.034, 0.33, 2.7]}}, "fermi_level_above_the_conduction_band_bottom_eV": {"300 K": [-0.12, -0.06, 0.01, 0.13], "600 K": [-0.3, -0.18, -0.06, 0.09], "900 K": [-0.52, -0.35, -0.16, 0.03]}, "conductivity_mass_in_electron_masses": {"300 K": [2.5, 2.5, 2.5, 3.5], "600 K": [3.6, 3.6, 3.7, 5.1], "900 K": [5.9, 6.0, 6.1, 7.7]}, "seebeck_mass_in_electron_masses": {"300 K": [2.3, 2.3, 2.3, 1.9], "600 K": [2.3, 2.3, 2.3, 2.1], "900 K": [2.3, 2.3, 2.3, 2.2]}, "highest_power_factor_over_relaxation_time_1e10_W_per_m_K2_s": {"300 K": 5.5, "600 K": 9.0, "900 K": 9.8}, "doping_at_that_power_factor_per_cm3": {"300 K": 2e+20, "600 K": 4e+20, "900 K": 7e+20}, "seebeck_coefficient_at_that_power_factor_microvolt_per_K": {"300 K": -157, "600 K": -182, "900 K": -190}, "gap_of_these_bands_eV": 4.42}, "structure": {"cell": {"a": 10.997, "b": 10.059, "c": 7.465, "beta": 103.58}, "sites": [["Ca", "4g", 0, 0.1879, 0], ["Ca", "4i", 0.2117, 0, 0.3663], ["Mo", "4h", 0, 0.25, 0.5], ["Mo", "4i", 0.2684, 0, 0.9029], ["O", "4i", 0.1453, 0, 0.0316], ["O", "4i", 0.202, 0, 0.6658], ["O", "8j", 0.0445, 0.1551, 0.3218], ["O", "8j", 0.1272, 0.3491, 0.6037], ["O", "8j", 0.1418, 0.3566, 0.0397]], "relaxed_in": "r²SCAN", "starting_structure": "a guess, made by putting other elements into another crystal's structure, and relaxing or resizing it with learned potentials"}, "ground_state": {"method": "r²SCAN", "program": "dft", "energy_above_hull_meV_per_atom": 70, "magnetic_order": "none"}, "notes_on_the_results": {"notes": ["The bands have a gap of 4.42 eV, against a gap of 4.42 eV without spin–orbit coupling.", "Within 0.3 eV of their bottom, the conduction bands have minima at Γ (one valley), at Γ (one valley, 0.19 eV higher), at the zone-boundary point k = (0, 0, 0.5) (one valley, 0.20 eV higher) and at Γ (one valley, 0.23 eV higher). Here k is in the reciprocal axes of the conventional cell. Valleys with a barrier of under 15 meV between them count as one.", "The remaining notes are on the crystal's structure and ground state.", "The crystal lies 70 meV per atom above another structure of this formula, a measured one (COD 1570754) in space group I4_1/a."]}, "run_times": {"this_property": ["r²SCAN+SOC single point with band energies, 2 runs (24 atoms, 24 k-points): 33 s (bands at 33 k-points) and 49 s (bands at 46 k-points) on 16 vCPUs (AMD EPYC).", "BoltzTraP2, band interpolation and Boltzmann transport (24 atoms, 28 bands, 47 irreducible k-points): 8 s on 4 vCPUs (AMD EPYC).", "BoltzTraP2, band interpolation and search for valleys (24 atoms, 28 bands, 47 irreducible k-points): 3 s on 4 vCPUs (AMD EPYC).", "Together these used 23 vCPU-minutes."]}}